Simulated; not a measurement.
{"material": "amorphous Be₀.₅Zr₀.₅O₁.₀₉N₀.₂₇ on monolayer WS₂", "family": "amorphous insulators on monolayer channels", "design": {"channel": "WS2", "host": "Zr", "guest": "Be", "share": 0.5, "nitrogen": 0.2}, "what": "one periodic stack of amorphous Be₀.₅Zr₀.₅O₁.₀₉N₀.₂₇ and monolayer WS₂, with two interfaces", "formula": "Be28W12Zr28H8N16O64S24", "method": "A stack is periodic, with one perfect trigonal prismatic sheet of 12 formula units between the two faces of a film of the insulator. The film was melted and quenched alone by the learned potential PET-MAD, with every mass set to 25 u, and four hydrogens on each face, which extra anions balance (two H₂O in an oxide). Restraints kept it within 21 Å, the anions apart, and each hydrogen on an anion near its face. That potential, with D3's dispersion, laid the sheet on the film and set the stack's height. Then r²SCAN+rVV10 relaxed its atoms for up to about eight steps at Γ, and r²SCAN at one other k-point lined up the sheet and the film's middle by the potentials at their atoms. The insulator's edges are medians over 6 cells of the glass alone, which PET-MAD quenched and r²SCAN relaxed. They are from PBE0 with 1/ε∞ of exact exchange, in one snapshot of PET-MAD's zero-point and 300 K vibrations. The sheet is cut from the 2H crystal, as r²SCAN+rVV10 relaxes that. Its edges are the free sheet's in HSE06, each moved as spin–orbit coupling moves r²SCAN's. The code is our DFT code, but for the crystal, the spin–orbit shifts and the glass's ε∞, which are VASP's.", "check_against_measurements": {"summary": "This method failed its check, against 20 barriers for holes by photoemission on MoS₂ and WS₂ of one or more layers. A change of insulator was 1.31 eV off (root mean square), where 0.5 was allowed and predicting no change gives 1.28. The values were 1.0 eV off, and the worst, one each of TiO₂ and ZnO, 2.5 eV. Three changes of channel on silica were 0.95 eV off, against 0.57. Six conduction edges by internal photoemission were from 0.4 eV too low to 1.4 eV too high. These figures are from before hydrogen was tethered to the anions in the melt. The channel's gap, which the barrier for electrons subtracts, is unchecked, as are the density, the permittivity and the bonds.", "properties": {}}, "caveats": ["The barriers rest on the dipoles of the film's faces, which the potential and the assumed amount of hydrogen set, and the standard errors leave that out. The potential feels no long-range field, and nothing keeps a film unpolarised. So a stack's barriers are for the film's middle, between faces whose own can differ by 2 eV. An insulator that is grown on a sheet may meet it quite differently, and its screening of the sheet's gap isn't included.", "A stack has a gap if r²SCAN gives it over 0.3 eV at its one k-point. The others are averaged in, and the mean is unsound if they are the majority.", "By our own rule, a cell is partly crystallised if its cations' strongest Bragg peak is over half a perfect crystal's. Glassy ones have 0.15 to 0.4 of it, and some lie between.", "The hybrid's gaps of these glasses can miss those of real films by about 2 eV either way. Silica's is 9.9 eV against a measured 8.9 (Afanas'ev and Stesmans, 2000).", "The quick quench leaves defects in some films, such as molecules of water, or silicon with under four anions."], "against_photoemission": "This very pair wasn't compared. In the check's ZrO₂ on monolayer WS₂, the barrier for holes is 0.57 eV below one group's measured value. Nitrogen moves the valence edge, and this design may miss by another amount.", "this_stack": {"electron_barrier_ev": 1.135, "hole_barrier_ev": 1.392, "r2scan_gap_at_one_k_point_ev": 2.106}, "mean_of_all_stacks": {"electron_barrier_ev": 1.713, "hole_barrier_ev": 0.813, "percent_with_a_gap": 100.0}, "partly_crystallised": false, "strongest_bragg_peak_of_the_cations": 0.197, "closest_pair_across_without_hydrogen": {"atoms": "S–Be", "angstrom": 2.67}, "hydrogens_on_no_anion": 0, "oxygens_with_two_or_more_hydrogens": 0, "quench_ps": 15.0, "structure_from_learned_potential": {"lattice_angstrom": [[10.97, 0.0, 0.0], [-5.485, 9.5, 0.0], [0.0, 0.0, 23.409]], "sites_fractional": [["W", 0.1824, 0.6589, 0.0644], ["S", 0.8483, 0.3265, 0.9973], ["S", 0.8485, 0.3248, 0.1305], ["W", 0.3489, 0.9931, 0.0656], ["S", 0.0157, 0.6592, 0.9978], ["S", 0.0168, 0.6596, 0.1316], ["W", 0.1831, 0.1606, 0.0651], ["S", 0.85, 0.8254, 0.9977], ["S", 0.8521, 0.8294, 0.1297], ["W", 0.3498, 0.4943, 0.0658], ["S", 0.0182, 0.1606, 0.9972], ["S", 0.0143, 0.1588, 0.1304], ["W", 0.5168, 0.8261, 0.0644], ["S", 0.1835, 0.4923, 0.9978], ["S", 0.1807, 0.493, 0.1313], ["W", 0.5166, 0.3271, 0.0664], ["S", 0.1831, 0.9937, 0.9988], ["S", 0.1817, 0.9935, 0.1319], ["W", 0.6827, 0.6595, 0.0652], ["S", 0.3521, 0.329, 0.0001], ["S", 0.3486, 0.3268, 0.1328], ["W", 0.85, 0.9941, 0.0632], ["S", 0.5164, 0.6589, 0.9983], ["S", 0.5172, 0.6616, 0.1321], ["W", 0.6815, 0.1594, 0.064], ["S", 0.3499, 0.8267, 0.9983], ["S", 0.3495, 0.8255, 0.1307], ["W", 0.8491, 0.4929, 0.065], ["S", 0.513, 0.1598, 0.9992], ["S", 0.5167, 0.1592, 0.1325], ["W", 0.0176, 0.8262, 0.0647], ["S", 0.6817, 0.4923, 0.9989], ["S", 0.6846, 0.4949, 0.1325], ["W", 0.0156, 0.326, 0.0641], ["S", 0.6816, 0.9931, 0.9969], ["S", 0.6845, 0.9944, 0.1302], ["O", 0.1359, 0.9313, 0.6268], ["O", 0.1675, 0.58, 0.2898], ["Be", 0.1355, 0.185, 0.8561], ["Be", 0.4046, 0.016, 0.7326], ["O", 0.0641, 0.3467, 0.6369], ["O", 0.2187, 0.8069, 0.5478], ["O", 0.5837, 0.3038, 0.4874], ["N", 0.2059, 0.1752, 0.7957], ["O", 0.9989, 0.2001, 0.8473], ["Be", 0.9678, 0.4561, 0.3961], ["O", 0.6048, 0.8664, 0.6788], ["O", 0.5816, 0.8066, 0.4413], ["N", 0.9846, 0.9922, 0.2809], ["Zr", 0.4775, 0.9369, 0.8283], ["Zr", 0.3023, 0.6363, 0.3552], ["O", 0.4053, 0.57, 0.7155], ["O", 0.1249, 0.4049, 0.5328], ["Be", 0.9832, 0.2957, 0.5727], ["O", 0.596, 0.2784, 0.8822], ["O", 0.2356, 0.1851, 0.9011], ["O", 0.7747, 0.1259, 0.2741], ["N", 0.3445, 0.9746, 0.8735], ["O", 0.8731, 0.9563, 0.7948], ["O", 0.5747, 0.5975, 0.4907], ["O", 0.0844, 0.5879, 0.7028], ["Be", 0.5012, 0.8818, 0.4255], ["O", 0.6672, 0.2734, 0.3942], ["O", 0.2034, 0.2857, 0.3301], ["O", 0.7424, 0.5497, 0.4342], ["Zr", 0.9988, 0.0486, 0.4944], ["N", 0.3419, 0.7432, 0.6375], ["Be", 0.38, 0.976, 0.4214], ["Be", 0.8416, 0.4677, 0.5689], ["O", 0.7708, 0.9565, 0.359], ["O", 0.746, 0.6811, 0.3496], ["N", 0.1978, 0.2085, 0.6794], ["N", 0.8103, 0.3071, 0.5621], ["Zr", 0.2661, 0.2758, 0.4069], ["Zr", 0.5659, 0.5921, 0.3983], ["O", 0.4902, 0.986, 0.4685], ["O", 0.6537, 0.6457, 0.6581], ["Zr", 0.0792, 0.0232, 0.7398], ["O", 0.4709, 0.4024, 0.8137], ["Zr", 0.1201, 0.5715, 0.5045], ["O", 0.0029, 0.7065, 0.4836], ["Be", 0.4634, 0.8796, 0.6797], ["Be", 0.8711, 0.8475, 0.2432], ["Be", 0.8502, 0.0672, 0.8294], ["O", 0.1734, 0.4255, 0.7728], ["O", 0.9998, 0.749, 0.3694], ["O", 0.0729, 0.2325, 0.4432], ["Be", 0.7448, 0.9386, 0.4297], ["O", 0.4801, 0.2242, 0.591], ["Zr", 0.0111, 0.196, 0.3005], ["Zr", 0.3159, 0.1276, 0.6493], ["Zr", 0.6279, 0.8729, 0.2944], ["Zr", 0.4251, 0.8555, 0.5556], ["Be", 0.941, 0.2488, 0.4293], ["Zr", 0.4639, 0.6319, 0.6308], ["O", 0.3906, 0.855, 0.745], ["O", 0.9381, 0.3001, 0.3597], ["O", 0.8734, 0.8601, 0.5678], ["Zr", 0.933, 0.3636, 0.6921], ["Zr", 0.3332, 0.3516, 0.7479], ["N", 0.35, 0.4325, 0.5973], ["Zr", 0.9152, 0.8844, 0.3655], ["Be", 0.5233, 0.7093, 0.4997], ["Zr", 0.7038, 0.2008, 0.4886], ["N", 0.4121, 0.8625, 0.3667], ["O", 0.8797, 0.5034, 0.353], ["Be", 0.0564, 0.451, 0.2524], ["Zr", 0.2704, 0.6311, 0.7407], ["O", 0.4979, 0.9256, 0.2478], ["O", 0.4993, 0.6774, 0.3275], ["Zr", 0.7847, 0.9766, 0.6144], ["Be", 0.8617, 0.8082, 0.813], ["O", 0.7241, 0.8325, 0.2392], ["Be", 0.2141, 0.0024, 0.4046], ["O", 0.3293, 0.3345, 0.4938], ["O", 0.057, 0.3184, 0.2379], ["O", 0.9013, 0.313, 0.7752], ["O", 0.1027, 0.0434, 0.4012], ["O", 0.7938, 0.1529, 0.6626], ["Be", 0.5136, 0.238, 0.3626], ["O", 0.4682, 0.0305, 0.6655], ["Be", 0.0848, 0.7342, 0.4214], ["O", 0.2584, 0.0077, 0.7232], ["Be", 0.1967, 0.3254, 0.6366], ["Zr", 0.3903, 0.9925, 0.3062], ["O", 0.9031, 0.726, 0.2465], ["Zr", 0.118, 0.7322, 0.631], ["O", 0.0081, 0.5648, 0.5784], ["Be", 0.1499, 0.8698, 0.5032], ["O", 0.4763, 0.3086, 0.7019], ["N", 0.8963, 0.9365, 0.6769], ["Zr", 0.5127, 0.3948, 0.5433], ["O", 0.6193, 0.039, 0.565], ["N", 0.7315, 0.5314, 0.568], ["Zr", 0.0144, 0.6664, 0.2854], ["Be", 0.633, 0.3686, 0.7188], ["O", 0.5576, 0.2095, 0.297], ["O", 0.9253, 0.3833, 0.4568], ["Be", 0.6372, 0.3838, 0.4292], ["O", 0.7982, 0.1, 0.4514], ["Zr", 0.3867, 0.1878, 0.8549], ["N", 0.0194, 0.8292, 0.799], ["O", 0.9371, 0.1318, 0.5631], ["N", 0.3665, 0.0982, 0.3806], ["O", 0.1247, 0.6052, 0.4118], ["N", 0.2003, 0.8706, 0.2703], ["Be", 0.6331, 0.5118, 0.8017], ["Be", 0.831, 0.6075, 0.3779], ["Be", 0.0335, 0.3171, 0.8029], ["O", 0.9214, 0.7055, 0.6476], ["O", 0.3483, 0.6776, 0.5045], ["O", 0.7021, 0.4239, 0.7775], ["Be", 0.9631, 0.867, 0.6277], ["N", 0.8476, 0.8717, 0.4515], ["O", 0.3522, 0.6987, 0.8259], ["Zr", 0.6967, 0.2561, 0.8195], ["Zr", 0.8132, 0.6954, 0.505], ["O", 0.5039, 0.3817, 0.3871], ["Zr", 0.7189, 0.7934, 0.7253], ["Be", 0.7657, 0.6189, 0.6276], ["Zr", 0.6494, 0.1948, 0.6235], ["O", 0.342, 0.505, 0.4036], ["O", 0.1419, 0.005, 0.5147], ["O", 0.9127, 0.4511, 0.2529], ["Be", 0.2643, 0.3973, 0.5358], ["N", 0.7141, 0.68, 0.7935], ["N", 0.5104, 0.1163, 0.7852], ["O", 0.6995, 0.055, 0.8388], ["O", 0.7493, 0.3696, 0.6771], ["O", 0.5719, 0.7803, 0.5643], ["Zr", 0.7702, 0.3055, 0.3128], ["O", 0.217, 0.8814, 0.439], ["H", 0.4521, 0.8861, 0.2113], ["H", 0.7668, 0.1296, 0.2329], ["H", 0.0836, 0.0058, 0.2765], ["H", 0.177, 0.905, 0.2335], ["H", 0.1038, 0.8682, 0.8261], ["H", 0.3383, 0.6291, 0.8541], ["H", 0.01, 0.7393, 0.7823], ["H", 0.2832, 0.9179, 0.907]]}, "structure_after_r2scan": {"lattice_angstrom": [[10.97, 0.0, 0.0], [-5.485, 9.5, 0.0], [0.0, 0.0, 23.409]], "sites_fractional": [["W", 0.2082, 0.659, 0.0631], ["S", 0.8752, 0.3274, 0.996], ["S", 0.8753, 0.3258, 0.1299], ["W", 0.3758, 0.9941, 0.0643], ["S", 0.0419, 0.6605, 0.9965], ["S", 0.043, 0.6597, 0.1309], ["W", 0.2095, 0.1614, 0.064], ["S", 0.8762, 0.8267, 0.9967], ["S", 0.8774, 0.83, 0.1298], ["W", 0.3767, 0.4946, 0.0641], ["S", 0.0439, 0.1609, 0.9964], ["S", 0.0422, 0.1607, 0.1305], ["W", 0.5436, 0.827, 0.0635], ["S", 0.2099, 0.4933, 0.9961], ["S", 0.2083, 0.4934, 0.1304], ["W", 0.5435, 0.3277, 0.0649], ["S", 0.2091, 0.9945, 0.9977], ["S", 0.2092, 0.9947, 0.1313], ["W", 0.7091, 0.6603, 0.0644], ["S", 0.3784, 0.3286, 0.9981], ["S", 0.376, 0.3279, 0.1317], ["W", 0.8766, 0.9953, 0.063], ["S", 0.5433, 0.6602, 0.9967], ["S", 0.5423, 0.6605, 0.1312], ["W", 0.7085, 0.1602, 0.0631], ["S", 0.3764, 0.8274, 0.9968], ["S", 0.3747, 0.8249, 0.1295], ["W", 0.8754, 0.4937, 0.0638], ["S", 0.5408, 0.1601, 0.9974], ["S", 0.5433, 0.1601, 0.1316], ["W", 0.0433, 0.8272, 0.0641], ["S", 0.7085, 0.4935, 0.9971], ["S", 0.7105, 0.4946, 0.1319], ["W", 0.0423, 0.3266, 0.0632], ["S", 0.7091, 0.9938, 0.9959], ["S", 0.7102, 0.9953, 0.1301], ["O", 0.1268, 0.9298, 0.6276], ["O", 0.1638, 0.5802, 0.2901], ["Be", 0.1263, 0.1848, 0.8554], ["Be", 0.3957, 0.0139, 0.7319], ["O", 0.0564, 0.3488, 0.6373], ["O", 0.2151, 0.8117, 0.5491], ["O", 0.5792, 0.3036, 0.4878], ["N", 0.1965, 0.1736, 0.7953], ["O", 0.9909, 0.2012, 0.8475], ["Be", 0.9627, 0.4562, 0.3964], ["O", 0.5963, 0.8665, 0.6779], ["O", 0.5762, 0.806, 0.4415], ["N", 0.9792, 0.9929, 0.2815], ["Zr", 0.4722, 0.9367, 0.8272], ["Zr", 0.2983, 0.6356, 0.356], ["O", 0.3961, 0.5682, 0.7147], ["O", 0.1177, 0.4031, 0.5329], ["Be", 0.9737, 0.2963, 0.5734], ["O", 0.5837, 0.2815, 0.8811], ["O", 0.2259, 0.1845, 0.901], ["O", 0.7702, 0.1248, 0.276], ["N", 0.3411, 0.9777, 0.8732], ["O", 0.8627, 0.9571, 0.7945], ["O", 0.568, 0.5976, 0.4908], ["O", 0.0756, 0.5892, 0.7029], ["Be", 0.495, 0.8806, 0.4269], ["O", 0.6631, 0.2741, 0.3947], ["O", 0.2026, 0.2879, 0.3298], ["O", 0.7375, 0.5502, 0.435], ["Zr", 0.9928, 0.0501, 0.495], ["N", 0.333, 0.7391, 0.6381], ["Be", 0.3745, 0.9743, 0.422], ["Be", 0.8359, 0.4675, 0.5695], ["O", 0.7665, 0.9562, 0.3592], ["O", 0.7418, 0.6799, 0.3493], ["N", 0.186, 0.206, 0.6789], ["N", 0.8052, 0.3068, 0.5627], ["Zr", 0.2638, 0.2724, 0.4065], ["Zr", 0.5616, 0.5925, 0.3987], ["O", 0.4848, 0.9857, 0.4692], ["O", 0.6461, 0.646, 0.6585], ["Zr", 0.07, 0.0211, 0.7392], ["O", 0.4596, 0.4038, 0.8132], ["Zr", 0.113, 0.5686, 0.504], ["O", 0.9977, 0.7072, 0.4845], ["Be", 0.4548, 0.8788, 0.6796], ["Be", 0.8703, 0.8479, 0.2434], ["Be", 0.8418, 0.0691, 0.8296], ["O", 0.1625, 0.4246, 0.7716], ["O", 0.9941, 0.7486, 0.3705], ["O", 0.0669, 0.2306, 0.4415], ["Be", 0.739, 0.9384, 0.4294], ["O", 0.4732, 0.224, 0.5913], ["Zr", 0.0092, 0.1979, 0.3019], ["Zr", 0.3081, 0.1285, 0.6493], ["Zr", 0.6285, 0.8726, 0.2933], ["Zr", 0.4187, 0.8561, 0.5559], ["Be", 0.936, 0.2489, 0.4294], ["Zr", 0.4551, 0.6295, 0.6304], ["O", 0.3832, 0.8553, 0.7442], ["O", 0.9335, 0.3019, 0.36], ["O", 0.8668, 0.8612, 0.5679], ["Zr", 0.9254, 0.3647, 0.6932], ["Zr", 0.3226, 0.3511, 0.7478], ["N", 0.342, 0.4291, 0.5967], ["Zr", 0.9108, 0.8839, 0.366], ["Be", 0.5152, 0.7082, 0.4997], ["Zr", 0.6976, 0.1995, 0.4894], ["N", 0.4048, 0.8625, 0.3688], ["O", 0.8739, 0.5033, 0.3537], ["Be", 0.0514, 0.4507, 0.2537], ["Zr", 0.2619, 0.6314, 0.7398], ["O", 0.4975, 0.9275, 0.2492], ["O", 0.4963, 0.6807, 0.3282], ["Zr", 0.7793, 0.9772, 0.6145], ["Be", 0.8517, 0.809, 0.8132], ["O", 0.7223, 0.8299, 0.2376], ["Be", 0.2088, 0.0008, 0.4053], ["O", 0.3218, 0.3328, 0.4929], ["O", 0.0511, 0.3177, 0.2385], ["O", 0.892, 0.315, 0.7762], ["O", 0.0986, 0.0424, 0.4], ["O", 0.787, 0.1533, 0.6633], ["Be", 0.51, 0.2384, 0.3635], ["O", 0.4588, 0.0277, 0.6642], ["Be", 0.0794, 0.7344, 0.4225], ["O", 0.2512, 0.0081, 0.723], ["Be", 0.187, 0.3244, 0.6362], ["Zr", 0.3873, 0.9932, 0.3081], ["O", 0.9039, 0.7271, 0.2464], ["Zr", 0.1107, 0.7324, 0.631], ["O", 0.003, 0.5651, 0.5776], ["Be", 0.1452, 0.871, 0.5039], ["O", 0.4664, 0.3071, 0.702], ["N", 0.8875, 0.9343, 0.6773], ["Zr", 0.505, 0.3928, 0.5433], ["O", 0.6137, 0.0394, 0.565], ["N", 0.7242, 0.5302, 0.5677], ["Zr", 0.01, 0.6646, 0.287], ["Be", 0.624, 0.3696, 0.7183], ["O", 0.5528, 0.2094, 0.2981], ["O", 0.9224, 0.3839, 0.4572], ["Be", 0.6331, 0.3844, 0.4298], ["O", 0.7933, 0.1002, 0.4515], ["Zr", 0.3755, 0.1866, 0.854], ["N", 0.0083, 0.8275, 0.8002], ["O", 0.9316, 0.133, 0.5639], ["N", 0.362, 0.0997, 0.3823], ["O", 0.1186, 0.6057, 0.4115], ["N", 0.1982, 0.8694, 0.2723], ["Be", 0.6219, 0.5118, 0.8017], ["Be", 0.8257, 0.6078, 0.3786], ["Be", 0.0243, 0.3186, 0.8034], ["O", 0.9125, 0.7031, 0.6464], ["O", 0.3415, 0.6777, 0.504], ["O", 0.6914, 0.4252, 0.777], ["Be", 0.9547, 0.8646, 0.6283], ["N", 0.8419, 0.8716, 0.4515], ["O", 0.3426, 0.7004, 0.8255], ["Zr", 0.6874, 0.258, 0.8194], ["Zr", 0.8072, 0.6957, 0.5061], ["O", 0.5005, 0.3813, 0.3874], ["Zr", 0.7083, 0.793, 0.7258], ["Be", 0.7565, 0.6168, 0.6281], ["Zr", 0.642, 0.1932, 0.6247], ["O", 0.3385, 0.5052, 0.4036], ["O", 0.1359, 0.0063, 0.5146], ["O", 0.9083, 0.4513, 0.2536], ["Be", 0.2565, 0.395, 0.5351], ["N", 0.7029, 0.6808, 0.7939], ["N", 0.5048, 0.1158, 0.7834], ["O", 0.6921, 0.0585, 0.8403], ["O", 0.7411, 0.3694, 0.6769], ["O", 0.5635, 0.779, 0.5641], ["Zr", 0.7646, 0.3058, 0.3133], ["O", 0.2119, 0.8812, 0.4399], ["H", 0.4457, 0.8807, 0.2145], ["H", 0.7613, 0.1284, 0.2348], ["H", 0.0795, 0.0084, 0.2786], ["H", 0.1697, 0.907, 0.2378], ["H", 0.0915, 0.8675, 0.8277], ["H", 0.3322, 0.6328, 0.8542], ["H", 0.9993, 0.737, 0.7844], ["H", 0.2719, 0.9111, 0.9028]]}, "definitions": "The barrier for holes is the channel's valence edge less the insulator's, and that for electrons is the insulator's conduction edge less the channel's. By our own rule, the glass's valence edge passes over one filled level for every 20 anions, which in oxides usually puts it 0.2 to 0.7 eV under the highest, and with nitrogen can put it further. Its conduction edge passes over up to as many empty levels that are spread over fewer than ten atoms.", "run_times": ["r²SCAN and HSE06 on the channel in our DFT code, 2 runs (3 to 12 atoms): 22 to 28 s each on 16 vCPUs (AMD EPYC, Intel Xeon).", "melt, quench and vibrations of the glass with PET-MAD, 6 runs (118 atoms): 1,727 to 2,788 s each on 4 vCPUs (AMD EPYC).", "r²SCAN relaxation of the glass in our DFT code, 6 runs (118 atoms): 115 to 285 s each on 16 vCPUs (AMD EPYC, Intel Xeon).", "levels of the glass in our DFT code, once with HSE06 and twice with dielectric-dependent PBE0, 6 runs (118 atoms): 166 to 316 s each on 16 vCPUs (AMD EPYC, Intel Xeon).", "melt and quench of the film with PET-MAD, 16 runs (144 atoms): 1,504 to 3,617 s each on 4 vCPUs (AMD EPYC, Intel Xeon).", "relaxation of the sheet on the film with PET-MAD and D3, 16 runs (180 atoms): 311 to 709 s each on 4 vCPUs (AMD EPYC, Intel Xeon).", "r²SCAN+rVV10 relaxation of the stack in our DFT code, 16 runs (180 atoms): 58 to 144 s each on 16 vCPUs (AMD EPYC, Intel Xeon)."]}